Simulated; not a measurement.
{"step": "CH2CHCH2* + O* → CH2CHCH* + OH*", "face": "Mo(110)", "about": "Part of a network of reactions for the thermal atomic layer deposition of Mo on itself. The slab was cut from the crystal at rev-vdW-DF2's lattice (a = 3.149 Å), and is 6.7 Å thick, with its lowest 50% of atoms held. In rev-vdW-DF2's tests of this slab with Cl, CO and an adatom, a finer k-mesh than the energies' moved an energy of adsorption by up to 0.03 eV (1.5%), a wider cell (where the site was the same) by 0.02 eV (0.8%), and more held layers by 0.02 eV (0.9%), where the percentages are of those energies' mean size. ", "method": "Plane-wave PAW DFT in our DFT code. rev-vdW-DF2 made the structures and vibrations, from starts that learned potentials proposed, and r²SCAN+rVV10, optB88-vdW and RPBE are single points on those structures. optB88-vdW is close kin to rev-vdW-DF2, so their agreement shows little, and RPBE has no dispersion, so it binds large fragments too weakly. A star marks what is adsorbed. Each fragment is alone in its cell on a clean face, where a film that grows is crowded and rough. Energies are electronic, with no zero-point energy unless they say so. The slab is Mo64, with its lowest 32 atoms held, in a cell of 1.12 nm² by 22.5 Å, with a dipole correction. Its k-mesh is 2×2 shifted for structures and 3×3 for energies, which are extrapolated from a Gaussian smearing of 0.2 eV. Each energy had a search for lower electronic states. rev-vdW-DF2's also tested for a magnet, and the other methods have spin only where it found one. Wavenumbers are with the slab held still, so by the reduced mass the stretch of a bond to one of its atoms is too low, by up to about half where that atom is much the lighter. Reactants and products are each at their lowest found, and apart, from runs that aren't among those timed here. Atoms count as bonded within 1.22 times the sum of their covalent radii plus 0.1 Å, and hollows of different stacking aren't told apart.", "search": "The learned potential PET-MAD began 18 scans and 40 guesses with the bonds half made, and refined the lowest, which it also tried at 24 other places. Another learned potential climbed from 32 copies of the lowest tops. DFT tried 4 of the lowest paths, and a lower one may exist. Moves between sites and conformers are taken to be faster than the step. One calculator jumped between all these structures, which is the likely cause of any warning on its trajectory's energy.", "known_errors": ["Against 15 barriers of small molecules on Ru, Rh, Ir and NiAl, derived from measurements (three are those of functionals that match molecular beams, one of them RPBE), the mean absolute error was 0.41 eV (46% of the mean size) in rev-vdW-DF2, 0.50 (55%) in r²SCAN+rVV10, 0.35 (39%) in optB88-vdW and 0.16 (18%) in RPBE. On average rev-vdW-DF2 put the 7 from the gas 0.56 eV (77%) too low, the 5 splittings on the surface 0.29 eV (31%) too low and the 3 recombinations 0.28 eV (22%) too high. In rev-vdW-DF2, 29 differences between them of over 0.2 eV (0.87 on average) were 58% off, and 86% had the right sign. So rev-vdW-DF2 missed our pass mark (0.2 eV and 25%, with differences under 50% off and 85% right in sign). RPBE met it. Trends between faces are barely tested. No measured case had a halogen, a precursor or a large ligand, or was on Mo or a silicide.", "A random 162 steps were searched again on PET-MAD alone, about three times as hard and from another seed. In rev-vdW-DF2 its top was over 0.1 eV lower (about 14% of a typical barrier) in 24, and that much higher in 11. Only 10 of the lower ones were converged saddles that lead to the products, and those were at most 0.5 eV lower.", "As a test of the program alone, VASP made r²SCAN+rVV10 single points on the same structures for 1099 steps of smaller fragments without spin. Its barriers differed from our DFT code's by a mean 0.004 eV (0.6% of their mean size), and by at most 0.03."], "outcome": "The top is a saddle that was converged on DFT's forces, with a negative curvature along its mode. DFT relaxations from its two sides gave the structures before and after it. Those could stop at 0.05 eV/Å, so either may be a shelf and no true minimum.", "top_above_the_reactants_eV": {"rev-vdW-DF2": 1.36, "r²SCAN+rVV10": 1.41, "optB88-vdW": 1.43, "RPBE": 1.41, "range": "0.07 eV, 5% of their mean size (0.07 eV without RPBE)"}, "reaction_energy_eV": {"rev-vdW-DF2": 0.74, "r²SCAN+rVV10": 0.76, "optB88-vdW": 0.75, "RPBE": 0.76, "range": "0.02 eV, 3% of their mean size (0.02 eV without RPBE)", "signs": "agree"}, "rates": {"about": "By transition-state theory, at kT/h over the highest in free energy of the top and the two sides, with no tunnelling, diffusion or count of equivalent paths. Where two fragments meet, a constant is per site, and is to be multiplied by both coverages. The adsorbate's atoms vibrate harmonically on a rigid slab, with imaginary modes and those under 50 cm⁻¹ raised to that, which understates the entropy of what is loosely bound.", "°C": [200, 300, 400], "forward": {"rev-vdW-DF2_zero_point_change_to_the_top_eV": -0.13, "rev-vdW-DF2_prefactor_over_the_top_at_300_°C_per_s": "7.0e+12", "log10_rate_constant_per_s": {"rev-vdW-DF2": [-0.3, 2.0, 3.7], "r²SCAN+rVV10": [-0.9, 1.5, 3.3], "optB88-vdW": [-1.1, 1.4, 3.2], "RPBE": [-0.9, 1.6, 3.3], "range": [0.8, 0.6, 0.5], "range_without_RPBE": [0.8, 0.6, 0.5]}}, "backward": {"rev-vdW-DF2_zero_point_change_to_the_top_eV": -0.14, "rev-vdW-DF2_prefactor_over_the_top_at_300_°C_per_s": "5.0e+12", "log10_rate_constant_per_s": {"rev-vdW-DF2": [7.6, 8.5, 9.1], "r²SCAN+rVV10": [7.1, 8.1, 8.8], "optB88-vdW": [6.9, 7.9, 8.6], "RPBE": [7.2, 8.2, 8.8], "range": [0.7, 0.6, 0.5], "range_without_RPBE": [0.7, 0.6, 0.5]}}}, "in_rev-vdW-DF2": {"apart": {"CH2CHCH2*": "C to 2 Mo; H to 1 Mo (×2); C to 1 Mo; C to 3 Mo", "O*": "O to 3 Mo", "CH2CHCH*": "C to 3 Mo; H to 1 Mo (×2); C to 1 Mo; C to 2 Mo", "OH*": "O to 3 Mo"}, "along_the_path": {"before": {"eV_against_the_top_on_the_structures_mesh": -1.23, "parting_C1–H2_Å": 1.12, "forming_H2–O9_Å": 2.34, "bonded": "C to 2 Mo; C to 1 Mo; C to 3 Mo; H to 1 Mo; O to 3 Mo"}, "top": {"eV_against_the_top_on_the_structures_mesh": 0.0, "parting_C1–H2_Å": 1.55, "forming_H2–O9_Å": 1.22, "bonded": "C to 3 Mo (×2); H to 1 Mo (×2); C to 1 Mo; O to 3 Mo"}, "after": {"eV_against_the_top_on_the_structures_mesh": -0.49, "parting_C1–H2_Å": 2.87, "forming_H2–O9_Å": 0.97, "bonded": "C to 3 Mo (×2); C to 1 Mo; H to 1 Mo; O to 3 Mo"}}, "at_the_top": {"bonds_to_the_slab_Å": {"C1–Mo(s)": [2.25, 2.29, 2.61], "H2–Mo(s)": [1.99], "C4–Mo(s)": [2.21], "C6–Mo(s)": [2.39, 2.42, 2.42], "H7–Mo(s)": [2.04], "O9–Mo(s)": [2.13, 2.15, 2.17]}, "own_bonds_Å": {"C1–H3": 1.12, "C1–C4": 1.44, "C4–H5": 1.09, "C4–C6": 1.47, "C6–H7": 1.16, "C6–H8": 1.12, "H2–O9": 1.22}, "bader_charge_e": -1.82, "bader_charges_e": {"C1": -0.6, "H2": 0.4, "H3": -0.0, "C4": -0.15, "H5": 0.05, "C6": -0.41, "H7": -0.03, "H8": 0.03, "O9": -1.11}, "work_function_eV": {"clean": 4.84, "with_it": 4.4}, "d_band_centre_of_the_bonded_atoms_when_clean_eV": -0.21, "largest_move_of_a_slab_atom_Å": 0.13, "wavenumbers_cm-1": "1419i 173 236 281 306 328 401 418 461 473 549 675 720 791 939 978 1081 1094 1126 1190 1294 1330 1484 2338 2720 2811 3049", "structure_Å": "C1 0.00 0.00 1.73; H2 0.52 -1.45 1.88; H3 0.95 0.39 2.20; C4 -1.18 0.65 2.24; H5 -1.13 1.45 2.98; C6 -2.50 0.17 1.78; H7 -2.62 -0.96 2.00; H8 -3.34 0.69 2.29; O9 1.21 -2.34 1.42; Mo(s) -0.17 -1.45 0.02; Mo(s) -1.12 1.13 0.08; Mo(s) 1.65 1.08 0.02; Mo(s) -2.85 -1.46 0.03; Mo(s) -3.86 1.14 0.03; Mo(s) 0.76 -4.01 0.10; Mo(s) 2.65 -1.53 0.07"}}, "run_times": ["a search for a fragment's poses with the learned potential PET-MAD (72 atoms): 289 s on 16 vCPUs (AMD EPYC).", "a search for a step's saddles with the learned potential PET-MAD (73 atoms): 759 s on 16 vCPUs (Intel Xeon).", "rev-vdW-DF2 search for a saddle and its ends in our DFT code, with the learned potential PET-MAD choosing the steps, 2 runs (73 atoms): 538 to 1,297 s each on 16 vCPUs (AMD EPYC, Intel Xeon).", "rev-vdW-DF2 relaxation of a slab in our DFT code (64 atoms): 29 s on 16 vCPUs (AMD EPYC).", "rev-vdW-DF2 single point on a slab in our DFT code, with a search for lower electronic states, 3 runs (64 to 73 atoms): 19 to 383 s each on 16 vCPUs (AMD EPYC).", "r²SCAN+rVV10 single point on a slab in our DFT code, with a search for lower electronic states, 2 runs (64 to 73 atoms): 123 to 204 s each on 16 vCPUs (AMD EPYC, Intel Xeon).", "optB88-vdW single point on a slab in our DFT code, with a search for lower electronic states, 2 runs (64 to 73 atoms): 37 to 62 s each on 16 vCPUs (AMD EPYC).", "RPBE single point on a slab in our DFT code, with a search for lower electronic states, 2 runs (64 to 73 atoms): 32 to 57 s each on 16 vCPUs (AMD EPYC).", "searches for saddles and their ends with a learned potential, and not DFT (73 atoms): 12 s on one shared H100.", "rev-vdW-DF2 force constants of an adsorbate by finite differences in our DFT code, 2 runs (73 atoms): 437 to 574 s each on 16 vCPUs (Intel Xeon)."]}